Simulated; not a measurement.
{"formula": "YPd12In3", "space_group": "P4/mmm", "property": "electric field gradients and quadrupole couplings", "method": {"name": "r²SCAN", "program": "dft", "known_error": "In our tests on 74 crystals, 83 quadrupole couplings of various elements lay typically 10% from the measured ones, and within 25% four times in five, though small ones can be far off."}, "notes": ["Spin–orbit coupling is left out, which can move the gradients at and beside In. In our tests it moved some heavy elements' by next to nothing, and Bi's in Bi₂Se₃ by over half."], "caution": "Some of these results are doubtful; see the notes after them.", "structure": {"cell": {"a": 4.035, "c": 16.011}, "sites": [["Y", "1a", 0, 0, 0], ["Pd", "1c", 0.5, 0.5, 0], ["Pd", "1d", 0.5, 0.5, 0.5], ["Pd", "2h", 0.5, 0.5, 0.2525], ["Pd", "4i", 0, 0.5, 0.1306], ["Pd", "4i", 0, 0.5, 0.3769], ["In", "1b", 0, 0, 0.5], ["In", "2g", 0, 0, 0.2549]], "relaxed_in": "r²SCAN", "starting_structure": "a calculated one from the Alexandria database"}, "values": {"sites": null}, "ground_state": {"method": "r²SCAN", "program": "dft", "energy_above_hull_meV_per_atom": 23, "magnetic_order": "none"}, "notes_on_the_results": {"notes": ["The gradients are for atoms at rest. Vzz is the tensor's principal value of largest size, in 10²¹ V/m², and η its asymmetry. C_Q is the size of eQVzz/h, for ¹¹⁵In, which has spin 9/2 and Q = +772 mb (Stone, IAEA, INDC(NDS)-0833, 2021). A site's number counts its element's sites in the structure's order. None is given as a value, since a gradient at In didn't settle.", "The gradient at In1 didn't settle, since its Vzz of about −0.06 changes by 0.12 on a coarser mesh of k-points.", "At In2, Vzz = −0.38 along c and η = 0, so ¹¹⁵In has C_Q = 7.02 MHz and its highest NQR line at 1.17 MHz.", "By Löwdin's projections, In2's p orbital along the axis of Vzz holds 0.67 electrons, and the two across it 0.66 each on average. These counts move charge from anions to cations, so they compare only between sites with like neighbours, and to about 0.03 electron. In our tests an imbalance of under 0.2 electron followed the gradient poorly.", "Vzz at other sites: Y +0.03, Pd1 −12.9, Pd2 −3.77, Pd3 −4.27, Pd4 −7.15, Pd5 −4.19.", "At another element's site that isn't called unsure, a coarser mesh of k-points may change the gradient by up to a quarter, or by 0.04 × 10²¹ V/m² where it is small."]}, "run_times": {"this_property": ["r²SCAN single point with electric field gradients (16 atoms, 726 k-points): 19 s on 16 vCPUs (Intel Xeon).", "r²SCAN single point with electric field gradients (16 atoms, 324 k-points): 48 s on 4 vCPUs (Intel Xeon).", "r²SCAN single point (16 atoms, 864 k-points): 62 s on 16 vCPUs (Intel Xeon).", "Together these used 25 vCPU-minutes."]}}